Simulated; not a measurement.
{"formula": "ZrFe2", "space_group": "P6_3/mmc", "property": "electric field gradients and quadrupole couplings", "method": {"name": "r²SCAN", "program": "dft", "known_error": "In our tests on 74 crystals, none a known magnet or with a U, 83 quadrupole couplings lay typically 10% from the measured ones, but small ones can be far off, and in four salts with nearly degenerate d orbitals Fe's Mössbauer splittings were mostly 1.6 to 3 times too large."}, "notes": ["The gradients are for atoms at rest. Vzz is the tensor's principal value of largest size. A coupling is the size of eQVzz/h, for the isotope's tabulated quadrupole moment Q (Stone, IAEA, INDC(NDS)-0833, 2021). A site's number counts its element's sites in the structure's order.", "The gradients are those of the magnetic state, whose order, uneven filling of the orbitals or slight distortion can give a site a gradient or an asymmetry that the structure's symmetry forbids. Where it makes a site's atoms differ, the largest is given. An NQR line leaves out the hyperfine field of that order, which would split it.", "The remaining notes are on the crystal's structure and ground state.", "A crystal with this formula and space group has been made, but this one began from another, predicted structure, and needn't have the same arrangement of atoms.", "r²SCAN can give a metal moments that are too large, or that the real one lacks, and can choose the wrong order."], "caution": "Some of these results are doubtful; see the notes after them.", "values": {"sites": {"Zr": {"Vzz_1e21_V_per_m2": -0.11, "asymmetry": 0.0, "Vzz_axis": "along c (towards a neighbouring Zr)", "isotope": "91Zr", "quadrupole_coupling_size_MHz": 0.456, "highest_NQR_line_MHz": 0.137}, "Fe1": {"Vzz_1e21_V_per_m2": -5.99, "asymmetry": 0.0}, "Fe2": {"Vzz_1e21_V_per_m2": -4.69, "asymmetry": 0.33}}}, "structure": {"cell": {"a": 5.036, "c": 8.194}, "sites": [["Zr", "4f", "1/3", "2/3", 0.061], ["Fe", "2a", 0, 0, 0], ["Fe", "6h", 0.8329, 0.6658, 0.25]], "relaxed_in": "r²SCAN", "starting_structure": "a calculated one from the Alexandria database"}, "ground_state": {"method": "r²SCAN", "program": "dft", "energy_above_hull_meV_per_atom": 0, "magnetic_order": "ferrimagnetic"}, "notes_on_the_results": {"notes": ["At Zr, a coarser mesh of k-points changes the gradient by 21%.", "At Fe1 and Fe2, a coarser mesh of k-points may change the gradient by up to a quarter, or by 0.04 × 10²¹ V/m² where it is small."]}, "run_times": {"this_property": ["r²SCAN single point with electric field gradients, 2 runs (12 atoms, spin-polarised): 25 s (600 k-points) and 28 s (1,352 k-points) on 16 vCPUs (AMD EPYC)."]}}